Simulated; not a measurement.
{"formula": "Zr6In5Al", "space_group": "Immm", "property": "relaxed structure and formation energy", "method": {"name": "r²SCAN", "program": "dft", "known_error": "On alloys and other crystals with few anions or none in our tests, it missed measured formation enthalpies by 0.05 eV per atom and volumes by 1.5% on average."}, "notes": ["A learned potential took the relaxation's first steps, and DFT finished it. No distortion of lower symmetry was looked for, except any that an order of spins or orbitals brings, so the crystal may be unstable against one.", "The hull is built from a list of measured and predicted phases of these elements, in the same method. Most of those were relaxed by a learned potential and then loosely by DFT, which in a few left the potential's cell as it was.", "In our tests the cohesive energies of 22 transition metals missed by 0.4 eV per atom on average, and a compound carries its elements' errors in proportion.", "The states at the Fermi level are averaged over about 0.1 eV.", "A label such as Zr1 counts that element's sites, in the structure's order.", "The formation energy is relative to ω-Zr (lower in r²SCAN than its usual form), tetragonal In and fcc Al.", "Our list of phases has no other structure of this formula, so none was compared."], "values": {"formation_energy_eV_per_atom": -0.437, "energy_above_hull_meV_per_atom": 16, "cohesive_energy_eV_per_atom": 4.58, "band_gap_eV": 0.0, "states_at_fermi_level_per_eV_per_atom": 0.56, "unenhanced_sommerfeld_coefficient_mJ_per_K2_per_mol_of_atoms": 1.32, "density_g_per_cm3": 7.39, "volume_Å3_per_atom": 21.49, "magnetic_order": "none", "dimensions_of_bonding": 3, "is_polar": false, "nearest_neighbours_Å": {"Zr–Al": 3.04, "Zr–In": 3.05, "In–In": 3.09}, "neighbours": {"Zr1": "2 Al at 3.04 Å, 6 In (2 at 3.05, 2 at 3.17 and 2 at 3.20 Å) and 4 Zr at 3.11 Å [cuboctahedron]", "Zr2": "1 Al at 3.07 Å, 7 In at 3.08 to 3.16 Å and 4 Zr (2 at 3.11 and 2 at 3.15 Å) [cuboctahedron]", "In1": "4 In at 3.09 Å and 8 Zr (4 at 3.14 and 4 at 3.20 Å) [cuboctahedron]", "In2": "4 In (2 at 3.09 and 2 at 3.15 Å) and 8 Zr (2 at 3.13, 4 at 3.16 and 2 at 3.17 Å) [cuboctahedron]", "In3": "8 Zr (2 at 3.05, 4 at 3.08 and 2 at 3.16 Å), 2 Al at 3.14 Å and 2 In at 3.15 Å [cuboctahedron]", "Al": "8 Zr (4 at 3.04 and 4 at 3.07 Å) and 4 In at 3.14 Å [cuboctahedron]"}, "lowest_mixture_of_other_formulas": [{"formula": "ZrIn", "space_group": "P4/mmm", "share_of_atoms": 0.833, "formation_energy_eV_per_atom": -0.434, "structure_is_from": "the Materials Project"}, {"formula": "Zr6Al7", "space_group": "R-3m", "share_of_atoms": 0.108, "formation_energy_eV_per_atom": -0.558, "structure_is_by_analogy": true}, {"formula": "Zr4Al3", "space_group": "P6/mmm", "share_of_atoms": 0.058, "formation_energy_eV_per_atom": -0.512, "structure_is_from": "the Materials Project"}], "energy_above_that_mixture_meV_per_atom": 16}, "structure": {"cell": {"a": 4.422, "b": 8.807, "c": 13.247}, "sites": [["Zr", "4g", 0, 0.2635, 0], ["Zr", "8l", 0, 0.2438, 0.3347], ["In", "2b", 0, 0.5, 0.5], ["In", "4i", 0, 0, 0.1627], ["In", "4j", 0.5, 0, 0.3322], ["Al", "2c", 0.5, 0.5, 0]], "relaxed_in": "r²SCAN", "before_relaxation": {"source": "a calculated one from the Alexandria database", "space_group": "Immm", "cell": {"a": 4.439, "b": 8.823, "c": 13.299}, "sites": [["Zr", "4g", 0, 0.2641, 0], ["Zr", "8l", 0, 0.2433, 0.3348], ["In", "2b", 0, 0.5, 0.5], ["In", "4i", 0, 0, 0.1624], ["In", "4j", 0.5, 0, 0.3318], ["Al", "2c", 0.5, 0.5, 0]]}}, "notes_on_the_results": {"notes": ["The relaxed crystal is itself among the listed phases, one from Alexandria.", "No lower state came from starting with parallel or opposed spins."]}, "run_times": {"relaxation_and_ground_state": ["The learned potential PET-MAD, first guess at the structure, which DFT may not use (12 atoms): 14 s on 4 vCPUs (AMD EPYC).", "r²SCAN single point, 9 runs (12 atoms): from 7 s (135 k-points, light settings) to 95 s (135 k-points, spin-polarised, light settings) on 4 vCPUs, summing to 7.0 min.", "r²SCAN single point, 3 runs: from 6 s (12 atoms, 400 k-points) to 85 s (24 atoms, 72 k-points, spin-polarised, light settings) on 16 vCPUs, summing to 2.5 min.", "r²SCAN relaxation (12 atoms, 144 k-points, 5 steps): 16 s on 16 vCPUs (AMD EPYC).", "r²SCAN single point with band energies (12 atoms, 189 k-points, bands at 161 k-points): 10 s on 16 vCPUs (AMD EPYC).", "Together these used 76 vCPU-minutes."]}}